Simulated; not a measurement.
{"formula": "La2YScSb4", "space_group": "P2/m", "property": "Bader charges", "method": {"name": "r²SCAN+rVV10, with Bader's analysis of the density", "program": "our DFT code", "known_error": "In our tests on over 100 crystals, our DFT code's and VASP's mean charges of an element differed by 0.01 e in the median, and by about 0.3 e at most, in perchlorates, where our DFT code's match a calculation with all the electrons."}, "notes": ["A Bader charge is not an oxidation state: in a salt it's usually smaller, and in an alloy it also counts how the atoms share the space.", "Our own script averages the atoms' charges, and gives any maximum of the density on a bond between two like atoms of a non-metal or metalloid to those atoms.", "Electrons between the atoms, as in an electride, count as an atom's unless the density has a maximum there.", "The values leave out spin–orbit coupling."], "structure": {"cell": {"a": 7.671, "b": 4.45, "c": 7.705, "beta": 109.59}, "sites": [["La", "1a", 0, 0, 0], ["La", "1f", 0, 0.5, 0.5], ["Y", "1e", 0.5, 0.5, 0], ["Sc", "1g", 0.5, 0, 0.5], ["Sb", "2m", 0.2684, 0, 0.7497], ["Sb", "2n", 0.2731, 0.5, 0.2641]], "relaxed_in": "r²SCAN+rVV10", "starting_structure": "a calculated one from the Alexandria database"}, "values": {"mean_charges_e": {"La": 1.57, "Y": 1.72, "Sc": 1.61, "Sb": -1.62}, "mean_basin_volumes_Å3": {"La": 23.9, "Y": 16.9, "Sc": 13.1, "Sb": 42.5}}, "ground_state": {"method": "r²SCAN+rVV10", "program": "our DFT code", "energy_above_hull_meV_per_atom": 27, "magnetic_order": "none"}, "run_times": {"this_property": ["Our DFT code, r²SCAN+rVV10 single point with Bader charges (8 atoms, 378 k-points): 18 s on 16 vCPUs (AMD EPYC)."]}}